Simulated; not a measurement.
{"molecule": "WO2(OEt)2", "what": "How diethoxodioxotungsten ionises, takes up an electron and breaks into ions, in the gas", "formula": "C4H10O4W", "ligands": {"OEt": "ethoxo"}, "about": "Each species is calculated as one molecule in vacuum, in its lowest form found. Molecules are chosen to fill series, and some have never been made.", "series": ["The ions of WO2X2, in the gas", "Ions by the loss of O from WO2X2, in the gas", "Ions by the loss of X from WO2X2, in the gas"], "method": {"program": "PySCF 2.15.1, with density fitting. Our own code converges most of its orbitals, by direct minimisation, moves the atoms, and does some of its sums in a faster order.", "structures": "Relaxed in ωB97X-D3(BJ) and def2-TZVP (def2-SVP on C and H past 12 atoms), with core potentials beyond Kr, and with diffuse s and p functions for an anion. Differences of its forces gave the harmonic vibrations. Hirshfeld's charges and spins rest on spherical, spin-restricted Hartree–Fock atoms in their ground configurations, with fractional fillings.", "search": "A neutral's shapes, conformers and spins were searched with the learned potential OrbMol-v2, and then with DFT. Each ion was relaxed in its likely spins, first in def2-SVP, from the neutral's structure, from forms that the potential proposed and, with up to 8 atoms, from stretched and bent ones. It's the lowest form that any start reached, even if its bonds changed. Other isomers weren't searched for, and may lie lower.", "energies": "Differences of single points on those structures, with all electrons and scalar relativity (X2C), in x2c-TZVPPall with diffuse s, p and d functions (on H, x2c-TZVPall with a diffuse s). Each electronic state is the lowest found in ωB97X-D3(BJ), and the other methods start from it. Open shells are unrestricted, and so is a singlet where that was found to lower it. The main method is ωB97M-V, whose VV10 term is added after convergence, and B2GP-PLYP is a double hybrid. Each species has the spin that is lowest in ωB97M-V, unless all three other functionals put another lower. PBE0, and r²SCAN more so, tend to spread a hole or an extra electron too widely, which makes such ions too stable. An anion counts only if it holds its electron, in ωB97M-V and at its own structure, since the energy of one that doesn't depends on the basis.", "shared_terms": "Every method's value includes the same spin–orbit shift, from two-component X2C with Boettger's screening, in a split-valence basis, with 30% exact and 70% non-collinear Slater exchange, whose spin part is scaled where a transition metal's spin would otherwise change. In tests that scaling itself lowered a state by up to 0.14 eV (2% of an ionisation energy), and which states had it isn't recorded. The shift can also miss much of a degenerate level's lowering, which matters most in small radicals of heavy metals. Adiabatic values and thresholds are for 0 K, with the same unscaled zero-point energies. Vertical ones have none. An affinity is positive where the anion lies below the neutral.", "neutrals_whose_search_was_refined_in_PBE0-D3(BJ)_in_dft": ["WO2(OEt)2", "WO2(OEt)", "OEt"]}, "checks_against_measurements": ["On 24 measured vertical ionisation energies of transition metals' compounds (d⁰ and d¹⁰ halides and oxides, metallocenes and two carbonyls), ωB97M-V is off by a mean of 0.22 eV (2.3%), which passes the limit of 5% that was set beforehand, as do its trends. It had no case like this one, so this counts as unchecked.", "On 23 measured adiabatic ionisation energies of transition metals' compounds (small oxides, carbonyls, Cp compounds and three monofluorides), ωB97M-V is off by a mean of 0.22 eV (2.9%), which passes the limit of 5% that was set beforehand, as do its trends. It had no case like this one, so this counts as unchecked.", "On 36 measured adiabatic electron affinities of transition metals' compounds (mostly oxides and carbonyls, with only two halides), ωB97M-V is off by a mean of 0.20 eV (9.8%), which passes the limit of 12% that was set beforehand, as do its trends. It had no case like this one, so this counts as unchecked.", "On 14 measured vertical detachment energies (two thirds of them of metal halides' closed-shell anions), ωB97M-V is off by a mean of 0.13 eV (2.7%), but that is too few to judge. It gave no value for 1 more. Its mean signed error is -2.0%, and its largest is 0.22 eV. Its differences between related molecules are 17% off, and 5 of the 5 that are clearly not zero have the right sign. The other methods' mean errors are PBE0-D3(BJ) 11.1% on 14, r²SCAN-D4 15.0% on 14, B2GP-PLYP-D3(BJ) 5.4% on 14, CCSD(T) 1.2% on 14.", "On 16 measured thresholds of dissociative ionisation (of halomethanes, three hydrides and three carbonyls), ωB97M-V is off by a mean of 0.25 eV (2.1%), which passes the limit of 3% that was set beforehand, as do its trends. It had no case like this one, so this counts as unchecked.", "Vertical affinities and the other thresholds have no check of their own."], "check_of_the_search": "120 of these molecules, of up to 25 atoms, were drawn at random and calculated again from other starts, with twice the search. Of 63 main-group ones, 59 kept their ionisation energies and adiabatic affinity within 0.05 eV (about 0.5% of an ionisation energy), and in 1 a value changed by over 0.2 eV or only one search found the ion. Of 57 with a transition metal, 54 kept their ionisation energies and adiabatic affinity within 0.05 eV (about 0.5% of an ionisation energy), and in none a value changed by over 0.2 eV or only one search found the ion.", "check_in_a_second_code": "Psi4 1.11 repeated ωB97M-V's single points for 56 small molecules drawn at random, from its own first guess and with no search for the electronic state. Of 99 adiabatic ionisation energies and affinities, 88 agree within 0.02 eV (about 0.2% of an ionisation energy, or 1% of an affinity), and 9 differ by over 0.1 eV. In 8 of those Psi4's total energies are the higher, as they would be if it stopped in a higher state. The median difference is 0.3 meV. ", "doubts": ["Some of these results are doubtful; see the notes after them."], "ionisation": {"vertical_ionisation_energy": {"eV": {"ωB97M-V": 10.46, "PBE0-D3(BJ)": 10.19, "r²SCAN-D4": 9.83, "B2GP-PLYP-D3(BJ)": 10.72}, "agreement": "They agree on its sign, and span 0.89 eV (9% of ωB97M-V's).", "of_which_eV": {"spin–orbit": 0.0}}, "adiabatic_ionisation_energy": {"eV": {"ωB97M-V": 9.84, "PBE0-D3(BJ)": 9.7, "r²SCAN-D4": 9.62, "B2GP-PLYP-D3(BJ)": 9.94}, "agreement": "They agree on its sign, and span 0.32 eV (3% of ωB97M-V's).", "of_which_eV": {"zero-point": -0.02, "spin–orbit": 0.0}}, "the_ion's_relaxation_from_the_neutral's_structure_in_ωB97M-V_eV": -0.6, "the_orbital_that_is_emptied_in_ωB97M-V": {"percent_on": {"O 2p": 98}, "rms_radius_Å": 1.6, "without_that_electron_it_is_a": "doublet"}}, "attachment": {"adiabatic_electron_affinity": {"eV": {"ωB97M-V": 0.97, "PBE0-D3(BJ)": 0.81, "r²SCAN-D4": 0.73, "B2GP-PLYP-D3(BJ)": 0.67}, "agreement": "They agree on its sign, and span 0.30 eV (31% of ωB97M-V's).", "of_which_eV": {"zero-point": 0.06, "spin–orbit": -0.02}}, "anion's_vertical_detachment_energy": {"eV": {"ωB97M-V": 2.24, "PBE0-D3(BJ)": 2.1, "r²SCAN-D4": 1.94, "B2GP-PLYP-D3(BJ)": 1.83}, "agreement": "They agree on its sign, and span 0.41 eV (18% of ωB97M-V's).", "of_which_eV": {"spin–orbit": 0.01}}, "the_extra_electron's_orbital_in_the_relaxed_anion_in_ωB97M-V": {"percent_on": {"W 5d": 63, "O 2p": 18, "W 6s": 10, "beyond the free atoms' filled and partly filled shells": 5}, "rms_radius_Å": 1.6, "without_that_electron_it_is_a": "singlet"}, "notes": ["At the neutral's structure, WO2(OEt)2⁻ isn't bound in these calculations, so no vertical affinity is given.", "With its dipole of 2.8 D in ωB97M-V, the neutral may hold an electron very weakly at its own structure, farther out than these bases reach."]}, "breaking": {"a_threshold_is": "The least energy that an electron has to bring, for two parts at rest in their lowest forms. An ion can appear later than that, since no barrier or rate of breaking is calculated, and attachment happens only at the molecule's resonances, which aren't calculated either. A negative threshold means that the step gives out energy. To break a bond into neutrals or an ion pair, an electron usually has to excite the molecule first, which can take several eV more than the energy given. Only the breaks that are listed were calculated, and another, such as one within a ligand or the loss of H2 or HX, may need less.", "breaks": [{"parts": [{"species": "WO(OEt)2", "name": "diethoxooxotungsten", "spins": {"WO(OEt)2": "singlet", "WO(OEt)2⁺": "doublet", "WO(OEt)2⁻": "doublet"}, "in_ωB97M-V_eV": {"adiabatic ionisation energy": 7.18, "adiabatic electron affinity": 0.47}}, {"species": "O", "name": "oxygen atom", "spins": {"O": "triplet", "O⁺": "quartet", "O⁻": "doublet"}, "in_ωB97M-V_eV": {"adiabatic ionisation energy": 13.79, "adiabatic electron affinity": 1.47}}], "thresholds": [{"bond dissociation energy at 0 K": "WO2(OEt)2 → WO(OEt)2 + O", "eV": {"ωB97M-V": 6.75, "PBE0-D3(BJ)": 6.92, "r²SCAN-D4": 7.28, "B2GP-PLYP-D3(BJ)": 7.07}, "agreement": "They agree on its sign, and span 0.53 eV (8% of ωB97M-V's).", "of_which_eV": {"zero-point": -0.1, "spin–orbit": 0.0}}, {"dissociative ionisation": "e⁻ + WO2(OEt)2 → WO(OEt)2⁺ + O + 2 e⁻", "eV": {"ωB97M-V": 13.93, "PBE0-D3(BJ)": 13.87, "r²SCAN-D4": 14.1, "B2GP-PLYP-D3(BJ)": 14.05}, "agreement": "They agree on its sign, and span 0.23 eV (2% of ωB97M-V's).", "of_which_eV": {"zero-point": -0.09, "spin–orbit": 0.03}, "dissociation_energy_of_WO2(OEt)2⁺_into_these_in_ωB97M-V_eV": 4.09}, {"dissociative ionisation": "e⁻ + WO2(OEt)2 → WO(OEt)2 + O⁺ + 2 e⁻", "eV": {"ωB97M-V": 20.53, "PBE0-D3(BJ)": 20.74, "r²SCAN-D4": 20.97, "B2GP-PLYP-D3(BJ)": 20.72}, "agreement": "They agree on its sign, and span 0.44 eV (2% of ωB97M-V's).", "of_which_eV": {"zero-point": -0.1, "spin–orbit": 0.0}, "dissociation_energy_of_WO2(OEt)2⁺_into_these_in_ωB97M-V_eV": 10.69}, {"dissociative attachment": "e⁻ + WO2(OEt)2 → WO(OEt)2⁻ + O", "eV": {"ωB97M-V": 6.28, "PBE0-D3(BJ)": 6.44, "r²SCAN-D4": 6.82, "B2GP-PLYP-D3(BJ)": 6.7}, "agreement": "They agree on its sign, and span 0.54 eV (9% of ωB97M-V's).", "of_which_eV": {"zero-point": -0.17, "spin–orbit": 0.03}, "dissociation_energy_of_WO2(OEt)2⁻_into_these_in_ωB97M-V_eV": 7.25}, {"dissociative attachment": "e⁻ + WO2(OEt)2 → WO(OEt)2 + O⁻", "eV": {"ωB97M-V": 5.28, "PBE0-D3(BJ)": 5.55, "r²SCAN-D4": 5.79, "B2GP-PLYP-D3(BJ)": 5.7}, "agreement": "They agree on its sign, and span 0.51 eV (10% of ωB97M-V's).", "of_which_eV": {"zero-point": -0.1, "spin–orbit": 0.0}, "dissociation_energy_of_WO2(OEt)2⁻_into_these_in_ωB97M-V_eV": 6.25}, {"ion pair": "e⁻ + WO2(OEt)2 → WO(OEt)2⁺ + O⁻ + e⁻", "eV": {"ωB97M-V": 12.46, "PBE0-D3(BJ)": 12.51, "r²SCAN-D4": 12.61, "B2GP-PLYP-D3(BJ)": 12.68}, "agreement": "They agree on its sign, and span 0.22 eV (2% of ωB97M-V's).", "of_which_eV": {"zero-point": -0.09, "spin–orbit": 0.02}}]}, {"parts": [{"species": "WO2(OEt)", "name": "ethoxodioxotungsten", "spins": {"WO2(OEt)": "doublet", "WO2(OEt)⁺": "singlet", "WO2(OEt)⁻": "singlet"}, "in_ωB97M-V_eV": {"adiabatic ionisation energy": 8.74, "adiabatic electron affinity": 2.09}}, {"species": "OEt", "name": "ethoxyl radical", "spins": {"OEt": "doublet", "OEt⁺": "singlet", "OEt⁻": "singlet"}, "in_ωB97M-V_eV": {"adiabatic ionisation energy, to OEt⁺ (rearranged)": 6.28, "adiabatic electron affinity": 1.55}, "notes": ["OEt⁺ has 1 stretched or broken C–H bond (1.89 Å) and 1 new O–H contact at a bonding distance (0.98 Å).", "In the search's def2-SVP, the lowest form with the neutral's bonds is a triplet 3.9 eV higher, which may not be a minimum."]}], "thresholds": [{"bond dissociation energy at 0 K": "WO2(OEt)2 → WO2(OEt) + OEt", "eV": {"ωB97M-V": 4.52, "PBE0-D3(BJ)": 4.48, "r²SCAN-D4": 4.53, "B2GP-PLYP-D3(BJ)": 4.76}, "agreement": "They agree on its sign, and span 0.28 eV (6% of ωB97M-V's).", "of_which_eV": {"zero-point": -0.19, "spin–orbit": 0.02}}, {"dissociative ionisation": "e⁻ + WO2(OEt)2 → WO2(OEt)⁺ + OEt + 2 e⁻", "eV": {"ωB97M-V": 13.26, "PBE0-D3(BJ)": 13.08, "r²SCAN-D4": 13.05, "B2GP-PLYP-D3(BJ)": 13.14}, "agreement": "They agree on its sign, and span 0.21 eV (2% of ωB97M-V's).", "of_which_eV": {"zero-point": -0.17, "spin–orbit": -0.02}, "dissociation_energy_of_WO2(OEt)2⁺_into_these_in_ωB97M-V_eV": 3.42}, {"dissociative ionisation": "e⁻ + WO2(OEt)2 → WO2(OEt) + OEt⁺ (rearranged) + 2 e⁻", "eV": {"ωB97M-V": 10.8, "PBE0-D3(BJ)": 10.88, "r²SCAN-D4": 10.97, "B2GP-PLYP-D3(BJ)": 11.05}, "agreement": "They agree on its sign, and span 0.25 eV (2% of ωB97M-V's).", "of_which_eV": {"zero-point": -0.07, "spin–orbit": 0.02}, "dissociation_energy_of_WO2(OEt)2⁺_into_these_in_ωB97M-V_eV": 0.96}, {"dissociative attachment": "e⁻ + WO2(OEt)2 → WO2(OEt)⁻ + OEt", "eV": {"ωB97M-V": 2.44, "PBE0-D3(BJ)": 2.57, "r²SCAN-D4": 2.71, "B2GP-PLYP-D3(BJ)": 2.79}, "agreement": "They agree on its sign, and span 0.35 eV (14% of ωB97M-V's).", "of_which_eV": {"zero-point": -0.21, "spin–orbit": 0.02}, "dissociation_energy_of_WO2(OEt)2⁻_into_these_in_ωB97M-V_eV": 3.41}, {"dissociative attachment": "e⁻ + WO2(OEt)2 → WO2(OEt) + OEt⁻", "eV": {"ωB97M-V": 2.98, "PBE0-D3(BJ)": 3.02, "r²SCAN-D4": 3.04, "B2GP-PLYP-D3(BJ)": 3.15}, "agreement": "They agree on its sign, and span 0.17 eV (6% of ωB97M-V's).", "of_which_eV": {"zero-point": -0.18, "spin–orbit": 0.02}, "dissociation_energy_of_WO2(OEt)2⁻_into_these_in_ωB97M-V_eV": 3.95}, {"ion pair": "e⁻ + WO2(OEt)2 → WO2(OEt)⁻ + OEt⁺ (rearranged) + e⁻", "eV": {"ωB97M-V": 8.71, "PBE0-D3(BJ)": 8.98, "r²SCAN-D4": 9.15, "B2GP-PLYP-D3(BJ)": 9.08}, "agreement": "They agree on its sign, and span 0.44 eV (5% of ωB97M-V's).", "of_which_eV": {"zero-point": -0.1, "spin–orbit": 0.02}}]}], "notes": ["In ωB97M-V the lowest dissociative ionisation here is e⁻ + WO2(OEt)2 → WO2(OEt) + OEt⁺ (rearranged) + 2 e⁻, at 10.80 eV. It's the lowest in the other methods too.", "Of the thresholds given, the lowest whose ion keeps its own bonds is e⁻ + WO2(OEt)2 → WO2(OEt)⁺ + OEt + 2 e⁻, at 13.26 eV.", "In ωB97M-V the lowest dissociative attachment here is e⁻ + WO2(OEt)2 → WO2(OEt)⁻ + OEt, at 2.44 eV. It's the lowest in the other methods too."]}, "structures": [{"species": "WO2(OEt)2", "spin": "singlet", "in_ωB97X-D3(BJ)": {"parts": [{"part": "W", "count": 1, "Hirshfeld_charge_e": 0.87}, {"part": "O", "count": 2, "distances_Å": {"W–O": 1.708}, "Hirshfeld_charge_e": -0.37}, {"part": "OEt", "count": 2, "distances_Å": {"W–O": 1.866}, "Hirshfeld_charge_e": -0.07}], "angles_degrees": {"O–W–O": [107, 109, 110, 111]}, "zero_point_energy_eV": 4.037, "atoms_Å": "W 0.000 0.000 0.000; O -0.565 0.964 1.291; O -0.973 0.349 -1.359; C -2.496 -2.195 0.996; C -1.239 -2.746 0.348; O -0.162 -1.809 0.427; H -2.848 -1.295 0.464; H -3.301 -2.945 0.962; H -2.309 -1.928 2.047; H -1.412 -2.986 -0.714; H -0.897 -3.661 0.856; C 2.617 2.214 1.014; C 2.712 1.462 -0.299; O 1.784 0.380 -0.365; H 3.357 3.029 1.032; H 2.818 1.543 1.863; H 1.615 2.651 1.151; H 3.713 1.021 -0.435; H 2.518 2.128 -1.157"}}, {"species": "WO2(OEt)2⁺", "spin": "doublet", "⟨S²⟩_in_ωB97M-V": 0.77, "starts_relaxed": {"by the learned potential": 36, "by DFT": 3}, "in_ωB97X-D3(BJ)": {"parts": [{"part": "W", "count": 1, "Hirshfeld_charge_e": 1.03, "Hirshfeld_spin": -0.04}, {"part": "O", "count": 1, "distances_Å": {"W–O": 1.679}, "Hirshfeld_charge_e": -0.21, "Hirshfeld_spin": 0.16}, {"part": "O", "count": 1, "distances_Å": {"W–O": 1.867}, "Hirshfeld_charge_e": -0.09, "Hirshfeld_spin": 0.88}, {"part": "OEt", "count": 2, "distances_Å": {"W–O": 1.797}, "Hirshfeld_charge_e": 0.13, "Hirshfeld_spin": 0.0}], "angles_degrees": {"O–W–O": [102, 111]}, "zero_point_energy_eV": 4.015, "atoms_Å": "W 0.000 0.000 0.000; O -0.635 0.710 1.383; O -0.927 0.901 -1.347; C -1.908 -2.483 1.699; C -1.067 -2.907 0.520; O -0.352 -1.762 -0.051; H -2.674 -1.749 1.407; H -2.426 -3.368 2.099; H -1.290 -2.062 2.508; H -1.662 -3.309 -0.312; H -0.283 -3.630 0.785; C 2.601 1.948 1.467; C 2.955 1.007 0.343; O 1.768 0.295 -0.137; H 3.516 2.462 1.799; H 2.187 1.409 2.333; H 1.884 2.718 1.140; H 3.660 0.219 0.643; H 3.350 1.523 -0.544"}}, {"species": "WO2(OEt)2⁻", "spin": "doublet", "⟨S²⟩_in_ωB97M-V": 0.75, "starts_relaxed": {"by the learned potential": 36, "by DFT": 3}, "in_ωB97X-D3(BJ)": {"parts": [{"part": "W", "count": 1, "Hirshfeld_charge_e": 0.62, "Hirshfeld_spin": 0.81}, {"part": "O", "count": 2, "distances_Å": {"W–O": 1.744}, "Hirshfeld_charge_e": -0.48, "Hirshfeld_spin": 0.01}, {"part": "OEt", "count": 1, "distances_Å": {"W–O": 1.981}, "Hirshfeld_charge_e": -0.3, "Hirshfeld_spin": 0.09}, {"part": "OEt", "count": 1, "distances_Å": {"W–O": 1.975}, "Hirshfeld_charge_e": -0.35, "Hirshfeld_spin": 0.08}], "angles_degrees": {"O–W–O": [85, 113, 114, 115]}, "zero_point_energy_eV": 3.979, "atoms_Å": "W 0.000 0.000 0.000; O -0.871 -0.686 1.347; O -0.868 1.220 -0.892; C -0.351 -3.489 -0.896; C 0.028 -2.330 -1.813; O 0.827 -1.383 -1.153; H -0.906 -3.109 -0.022; H -0.980 -4.227 -1.426; H 0.555 -3.998 -0.529; H -0.894 -1.859 -2.212; H 0.592 -2.715 -2.687; C 3.279 0.780 -1.536; C 3.054 0.104 -0.187; O 1.858 0.524 0.416; H 4.245 0.477 -1.978; H 3.271 1.877 -1.423; H 2.473 0.498 -2.232; H 3.891 0.357 0.497; H 3.060 -0.993 -0.327"}}], "notes_on_the_results": {"doubts": ["OEt keeps 1 imaginary mode, of up to 64i cm⁻¹, which pushing the atoms that way didn't remove.", "In the reference determinant of B2GP-PLYP-D3(BJ), WO2(OEt)2⁺ at the neutral's structure is a mixture of spins (⟨S²⟩ is 0.91, against 0.75 for a pure doublet), which makes B2GP-PLYP-D3(BJ) less sure."]}, "run_times": ["ωB97X-D3(BJ) relaxations of a neutral species, with its vibrations, and its single points in four functionals and with spin–orbit coupling, and its ions at that structure, its Hartree–Fock orbitals and its dipole in small fields, in PySCF, 3 runs (11 to 19 atoms): 1,213 to 1,355 s each on 8 vCPUs (AMD EPYC, Intel Xeon).", "search over the ions' shapes, conformers and spins, with the learned potential OrbMol-v2, 4 runs (8 to 19 atoms): 56 to 99 s each on 4 vCPUs (AMD EPYC, Intel Xeon).", "ωB97X-D3(BJ) relaxations of a cation, with its vibrations, and its single points in four functionals and with spin–orbit coupling, in PySCF, 3 runs (11 to 19 atoms): 719 to 1,889 s each on 8 vCPUs (AMD EPYC).", "ωB97X-D3(BJ) relaxations of an anion, with its vibrations, and its single points in four functionals and with spin–orbit coupling, in PySCF, 3 runs (11 to 19 atoms): 1,133 to 2,369 s each on 8 vCPUs (AMD EPYC).", "search over shapes, conformers and spins, with the learned potential OrbMol-v2 (18 atoms): 133 s on 4 vCPUs (AMD EPYC).", "ωB97X-D3(BJ) relaxations of a neutral species, with its vibrations, and its single points in four functionals and with spin–orbit coupling, and its ions at that structure, its Hartree–Fock orbitals and its dipole in small fields, in PySCF, 2 runs (1 to 8 atoms): 36 to 363 s each on 4 vCPUs (AMD EPYC).", "ωB97X-D3(BJ) relaxations of a cation, with its vibrations, and its single points in four functionals and with spin–orbit coupling, in PySCF, 2 runs (1 to 8 atoms): 7 to 271 s each on 4 vCPUs (AMD EPYC).", "ωB97X-D3(BJ) relaxations of an anion, with its vibrations, and its single points in four functionals and with spin–orbit coupling, in PySCF, 2 runs (1 to 8 atoms): 10 to 289 s each on 4 vCPUs (AMD EPYC)."]}